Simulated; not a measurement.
{"formula": "Tl3BS3", "space_group": "P2_1/m", "property": "point defect", "of": {"defect": "Tl vacancy", "site": ["Tl", "2e", 0.1675, 0.25, 0.0168]}, "method": {"name": "r²SCAN supercell at one k-point, searched from several starting structures in PBEsol, corrected for its size, and set against HSE06's band edges", "program": "VASP 6.6.1, with our DFT code for the band edges and the permittivity, and pydefect 0.10.1 for the correction", "known_error": "This sort of defect wasn't checked systematically, but donors' levels deeper than 0.1 eV were 0.4 eV from measured ones on average, and anion vacancies' 0.6 eV, and localised holes were up to 0.8 eV too deep; formation energies were 0.5 eV off for Schottky and Frenkel pairs, nearly all in halides, and a like calculation of neutral oxygen vacancies was 0.8 eV off."}, "notes": ["The remaining notes are on the crystal's structure and ground state.", "The gap in r²SCAN is typically 20 to 30% too narrow, by our tests.", "With spin–orbit coupling a gap in r²SCAN is usually too narrow, so it needn't be nearer the real one than the gap without."], "caution": "Some of these results are doubtful; see the notes after them.", "values": {"host_band_gap_eV": 1.76, "stable_charges": [0, -1], "further_charges_may_be_stable": true, "transition_levels": [{"charges": "0/-1", "above_valence_band_eV": 0.16, "below_conduction_band_eV": 1.6, "kind": "hole localised at the defect"}], "formation_energy_with_fermi_level_at_valence_band_top_eV": {"0": 0.88, "-1": 1.04}, "formation_energy_with_fermi_level_in_mid_gap_eV": 0.16, "growth_for_these_energies": {"favours_the_defect": "most", "chemical_potentials_from_elements_at_0_K_eV": {"Tl": -0.67}, "in_equilibrium_with": ["solid Tl₂B₂S₅ (structure by analogy)", "solid Tl₂B₂S₇ (structure by analogy)"]}, "opposite_growth": {"chemical_potentials_from_elements_at_0_K_eV": {"Tl": -0.19}, "in_equilibrium_with": ["solid Tl₂S from the Materials Project", "solid Tl₄B₉S₉ (structure by analogy)"], "adds_to_formation_energy_eV": 0.48}, "unpaired_electrons": {"0": 1, "-1": 0}, "capture_of_a_carrier": {"charge_before": 0, "captures": "electron", "zero_phonon_line_eV": 1.6, "relaxation_energy_eV": 0.63, "mean_phonon_energy_meV": 34, "huang_rhys_factor": null, "classical_barrier_to_nonradiative_capture_eV": 0.38, "emission_peak_if_radiative_eV": 0.97, "emission_width_at_300_K_eV": 0.45}}, "structure": {"cell": {"a": 5.581, "b": 9.807, "c": 6.716, "beta": 97.71}, "sites": [["Tl", "2e", 0.1675, 0.25, 0.0168], ["Tl", "4f", 0.2772, 0.5517, 0.6728], ["B", "2e", 0.6102, 0.25, 0.7393], ["S", "2e", 0.3252, 0.25, 0.5713], ["S", "4f", 0.2497, 0.5881, 0.178]], "relaxed_in": "r²SCAN", "starting_structure": "a measured one from the Crystallography Open Database"}, "ground_state": {"method": "r²SCAN", "program": "our DFT code", "energy_above_hull_meV_per_atom": 0, "magnetic_order": "none"}, "notes_on_the_results": {"notes": ["Charges from +1 to −1 were calculated, in a supercell of 56 atoms whose images lie 11.9 Å apart. There, at one mean-value k-point, away from Γ, VASP relaxed eight defect structures with PBEsol, and then, with r²SCAN, the best at each charge that the defect held. A relaxation stops, often at its first step in the second functional, once it is predicted to gain under 4 meV more in the first or 8 meV in the second, and that gain is counted. One that runs out of steps may have up to 50 meV left. The size correction (after Kumagai and Oba) uses a static permittivity of 22 to 26 by axis. Of two sites it is on the one that is lowest at a charge of −1, by 0.06 eV in PBEsol. Its other charges were started only there, and on another site its levels may differ.", "Aligned by the mean electrostatic potential, HSE06's valence-band top lies 0.18 eV below r²SCAN's, and its conduction-band bottom 0.07 eV above r²SCAN's, whose gap is 1.52 eV with the supercell's settings. These values leave out spin–orbit coupling, which narrows the ground state's gap by 0.13 eV. Unless it is said below, a deep level stays put while those edges move, so its depth changes by that edge's shift.", "At the level (0/−1) the hole is localised on a pair of S that were 3.19 Å apart. Its energy is taken from the orbital that it empties, in the distorted cell with that orbital filled, since r²SCAN would spread it out, and moves with the valence-band top from r²SCAN to HSE06. It isn't known whether the defect can turn positive, since no starting structure put a second hole into the first one's distortion.", "At a charge of −1, its 5 nearest S (at first 2.97 to 3.50 Å away) move about 0.05 Å outwards, and its 2 nearest B (at first 3.29 to 3.41 Å away) move by under 0.05 Å on average. At a charge of 0 the defect has the localised hole. It is shared by two S, which close from 3.19 to 2.94 Å and hold 37% of its orbital each.", "At a charge of 0 the defect can capture an electron from the conduction-band bottom, which frees 1.60 eV. The atoms then move, by 7.7 amu^½ Å in mass-weighted distance, and give 0.63 eV to phonons, so the emission peaks at 0.97 eV. Of that relaxation, 0.17 eV is the correction for the cell's size, mostly for the ions' polarisation beyond it. The motion and its forces are only those within the cell. By the forces that set off that motion, the phonons' mean energy is 34 meV, and so the Huang–Rhys factor is 19. That makes the band 0.34 eV wide at half its height in the cold, and 0.45 eV at 300 K. The two states' parabolas cross 0.38 eV up, which is the classical barrier to capture without light. Any error in HSE06's gap passes into these energies. Stiff modes rule the phonons' mean energy, and far softer ones the atoms' motion, so that Huang–Rhys factor can't be trusted. In our tests in GaN, this method's emission peaks were 0.15 to 0.9 eV too low.", "With the Fermi level less than 0.72 eV below the conduction-band bottom its energy is below zero, so it would form until it had pushed the Fermi level back."]}, "run_times": {"this_property": ["Our DFT code, r²SCAN single point (14 atoms, 36 k-points): 4 s on 4 vCPUs (AMD EPYC).", "Our DFT code, r²SCAN single point (14 atoms, 120 k-points): 9 s on 16 vCPUs (Intel Xeon).", "Our DFT code, HSE06 single point with band energies (14 atoms, 32 k-points, bands at 6 k-points): 3.9 min on 16 vCPUs (Intel Xeon).", "Our DFT code, r²SCAN single point with band energies (14 atoms, 72 k-points, bands at 4 k-points): 10 s on 4 vCPUs (AMD EPYC).", "Our DFT code, r²SCAN DFPT Γ-point phonons, permittivity and Born charges with their ground state (14 atoms, 40 k-points, further k-points of its own for the field's response): 85 s on 16 vCPUs (AMD EPYC).", "Our DFT code, r²SCAN DFPT Γ-point phonons with their ground state (14 atoms, 168 k-points): 70 s on 16 vCPUs (AMD EPYC).", "pydefect, finite-size charge corrections, 13 runs: 2 to 5 s each on 4 vCPUs (AMD EPYC), summing to 39 s.", "Its runs, timed or not, include those on the perfect crystal, and any on an element, but not those behind its hull of competing phases."]}}